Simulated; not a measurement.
{"formula": "InV2O6", "space_group": "P-1", "property": "electric field gradients and quadrupole couplings", "method": {"name": "r²SCAN+U (U = 1 eV on V)", "program": "dft", "known_error": "In our tests on 74 crystals, none a known magnet or with a U, 83 quadrupole couplings lay typically 10% from the measured ones, but small ones can be far off, and in four salts with nearly degenerate d orbitals Fe's Mössbauer splittings were mostly 1.6 to 3 times too large."}, "notes": ["The gradients are for atoms at rest. Vzz is the tensor's principal value of largest size. A coupling is the size of eQVzz/h, for the isotope's tabulated quadrupole moment Q (Stone, IAEA, INDC(NDS)-0833, 2021). A site's number counts its element's sites in the structure's order.", "Spin–orbit coupling is left out, which can move the gradients at and beside In. In our tests it moved some heavy elements' by next to nothing, and Bi's in Bi₂Se₃ by over half.", "The gradients are those of the magnetic state, whose order, uneven filling of the orbitals or slight distortion can give a site a gradient or an asymmetry that the structure's symmetry forbids. Where it makes a site's atoms differ, the largest is given. An NQR line leaves out the hyperfine field of that order, which would split it.", "The remaining notes are on the crystal's structure and ground state.", "r²SCAN+U can choose the wrong magnetic order, or give one to a crystal that really has none.", "A U can give moments to a compound with one d electron that really has none, as it does the metal SrVO₃, and VO₂, whose ions really pair.", "With a U, an order of the d orbitals can distort a crystal far more than it really does."], "caution": "Some of these results are doubtful; see the notes after them.", "values": {"sites": {"In1": {"Vzz_1e21_V_per_m2": 12.8, "asymmetry": 0.18, "Vzz_axis": "at 89° to its shortest bond (to O)", "isotope": "115In", "quadrupole_coupling_size_MHz": 239, "highest_NQR_line_MHz": 39.7}, "In2": {"Vzz_1e21_V_per_m2": 11.1, "asymmetry": 0.74, "Vzz_axis": "at 88° to its shortest bond (to O)", "isotope": "115In", "quadrupole_coupling_size_MHz": 208, "highest_NQR_line_MHz": 33.1}, "V1": {"Vzz_1e21_V_per_m2": -5.83, "asymmetry": 0.98, "isotope": "51V", "quadrupole_coupling_size_MHz": 7.34, "highest_NQR_line_MHz": 1.41}, "V2": {"Vzz_1e21_V_per_m2": 5.05, "asymmetry": 0.69, "isotope": "51V", "quadrupole_coupling_size_MHz": 6.36, "highest_NQR_line_MHz": 1.29}, "O1": {"Vzz_1e21_V_per_m2": 4.38, "asymmetry": 0.58, "isotope": "17O", "quadrupole_coupling_size_MHz": 2.71, "highest_NQR_line_MHz": 0.769}, "O2": {"Vzz_1e21_V_per_m2": 4.04, "asymmetry": 0.67, "isotope": "17O", "quadrupole_coupling_size_MHz": 2.5, "highest_NQR_line_MHz": 0.7}, "O3": {"Vzz_1e21_V_per_m2": -4.6, "asymmetry": 0.37, "isotope": "17O", "quadrupole_coupling_size_MHz": 2.85, "highest_NQR_line_MHz": 0.833}, "O4": {"Vzz_1e21_V_per_m2": -2.27, "asymmetry": 0.27, "isotope": "17O", "quadrupole_coupling_size_MHz": 1.4, "highest_NQR_line_MHz": 0.415}, "O5": {"Vzz_1e21_V_per_m2": 3.69, "asymmetry": 0.05, "isotope": "17O", "quadrupole_coupling_size_MHz": 2.29, "highest_NQR_line_MHz": 0.686}, "O6": {"Vzz_1e21_V_per_m2": 3.63, "asymmetry": 0.44, "isotope": "17O", "quadrupole_coupling_size_MHz": 2.25, "highest_NQR_line_MHz": 0.652}}}, "structure": {"cell": {"a": 5.045, "b": 6.643, "c": 7.137, "alpha": 105.61, "beta": 110.63, "gamma": 99.75}, "sites": [["In", "1a", 0, 0, 0], ["In", "1b", 0, 0, 0.5], ["V", "2i", 0.2652, 0.6351, 0.2247], ["V", "2i", 0.2727, 0.6261, 0.7238], ["O", "2i", 0.1616, 0.5759, 0.426], ["O", "2i", 0.1704, 0.5758, 0.9441], ["O", "2i", 0.1771, 0.8845, 0.7637], ["O", "2i", 0.2101, 0.89, 0.275], ["O", "2i", 0.3481, 0.2989, 0.1612], ["O", "2i", 0.3545, 0.3047, 0.6649]], "relaxed_in": "r²SCAN+U (U = 1 eV on V)", "starting_structure": "a calculated one from the Alexandria database"}, "ground_state": {"method": "r²SCAN+U", "program": "dft", "energy_above_hull_meV_per_atom": 32, "magnetic_order": "antiferromagnetic", "kind_of_order_is_decided_in_this_method": false}, "notes_on_the_results": {"notes": ["By Löwdin's projections, In1's p orbital along the axis of Vzz holds 0.34 electrons, and the two across it 0.39 each on average; In2's p orbital along the axis of Vzz holds 0.35 electrons, and the two across it 0.39 each on average. These counts move charge from anions to cations, so they compare only between sites with like neighbours, and to about 0.03 electron. In our tests an imbalance of under 0.2 electron followed the gradient poorly.", "Where the asymmetry is near 1, Vzz's sign and axis say little.", "The remaining notes are on the crystal's structure and ground state.", "The crystal's relaxation began in space group C2/m with 9 atoms in the primitive cell, and didn't keep that symmetry.", "Against the structure on which the magnetic orders were first compared, the lowest one's relaxation shifts atoms by up to 0.09 Å.", "The electrons with a U may settle in several states, and this is the lowest that a search found in this cell."]}, "run_times": {"this_property": ["r²SCAN+U single point with electric field gradients (36 atoms, 288 k-points, spin-polarised): 3.2 min on 16 vCPUs (AMD EPYC).", "r²SCAN+U single point (36 atoms, 288 k-points, spin-polarised): 1.9 min on 32 vCPUs (AMD EPYC).", "Together these used 1.9 vCPU-hours."]}}